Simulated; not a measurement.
{"formula": "Ag2IrF8", "space_group": "C2/m", "property": "magnetic ground state among collinear orders", "method": {"name": "r²SCAN+rVV10", "program": "dft", "known_error": "On oxides and halides that come out as metals without a U in our tests, it told rightly whether a magnet has a net moment or is an antiferromagnet in 25 of 44, and gave moments to 32 of 38 that have no magnetic order. Its competing phases and elements may have used one too. Put on one zero, their energies agreed within 0.13 meV per atom in nine of ten, but about one magnetic run in fifty ended in another state."}, "notes": ["The moments are spins alone, and a site's is that within a sphere whose radius is about 0.4 of its atom's shortest bond. That holds only a third to three quarters of a 4d or 5d ion's spin.", "A label such as F1 counts that element's sites, in the structure's order.", "The values with spin–orbit coupling rest on a further run, with no atom moved and the spins started along c. All the others leave it out.", "Without a U, r²SCAN+rVV10 can turn an insulating oxide or halide with moments into a metal.", "The magnetic orders were compared without spin–orbit coupling, which is strong on Ir, and can change which is lowest.", "r²SCAN+rVV10 can give a metal moments that are too large, or that the real one lacks, and can choose the wrong order."], "caution": "Some of these results are doubtful; see the notes after them.", "structure": {"cell": {"a": 9.27, "b": 7.58, "c": 4.416, "beta": 83.03}, "sites": [["Ag", "4i", 0.3634, 0, 0.2759], ["Ir", "2a", 0, 0, 0], ["F", "4i", 0.1242, 0, 0.3154], ["F", "4i", 0.3978, 0, 0.7649], ["F", "8j", 0.1213, 0.1795, 0.8133]], "relaxed_in": "r²SCAN+rVV10", "starting_structure": "a calculated one from the Alexandria database"}, "values": {"magnetic_order": "ferromagnetic", "kind_of_order_is_decided_in_this_method": false, "net_moment_μB_per_formula_unit": 3.0, "magnetisation_T": 0.23, "site_moments_μB": {"Ag": 0.37, "Ir": 0.83, "F1": 0.1, "F2": 0.18, "F3": 0.11}, "spin_polarisation_at_fermi_level_percent": -100, "whole_band_gap_of_the_insulating_spin_eV": 3.21, "with_spin_orbit": {"sizes_of_spin_moments_μB": {"Ag": 0.02, "Ir": 0.67, "F": 0.06}, "net_spin_moment_μB_per_formula_unit": 1.53}, "without_it_on_the_same_k_points": {"sizes_of_spin_moments_μB": {"Ag": 0.37, "Ir": 0.83, "F": 0.13}, "net_spin_moment_μB_per_formula_unit": 3.0}, "list_of_orders": [{"order": "parallel spins", "energy_meV_per_magnetic_atom": 0}, {"order": "spins opposed in none of the Ag–Ag pairs at 3.29 Å, none at 3.40 Å, none of the Ag–Ir pairs at 3.72 Å, all at 4.13 Å and none of the Ag–Ag pairs at 4.42 Å", "energy_meV_per_magnetic_atom": 3.6}, {"order": "spins opposed in all of the Ag–Ag pairs at 3.29 Å, all at 3.40 Å, none of the Ag–Ir pairs at 3.72 Å, half at 4.13 Å and none of the Ag–Ag pairs at 4.42 Å", "energy_meV_per_magnetic_atom": 6.8}, {"order": "Ag opposed to Ir (spins opposed in none of the Ag–Ag pairs at 3.29 Å, none at 3.40 Å, all of the Ag–Ir pairs at 3.72 Å, all at 4.13 Å and none of the Ag–Ag pairs at 4.42 Å)", "energy_meV_per_magnetic_atom": 19.7}, {"order": "spins opposed in none of the Ag–Ag pairs at 3.29 Å, all at 3.40 Å, none of the Ag–Ir pairs at 3.72 Å, all at 4.13 Å and all of the Ag–Ag pairs at 4.42 Å (0.2 μB on Ag)", "energy_meV_per_magnetic_atom": 30}]}, "ground_state": {"method": "r²SCAN+rVV10", "program": "dft", "energy_above_hull_meV_per_atom": 42}, "notes_on_the_results": {"notes": ["By their coarse meshes of k-points, the list's energies can be several meV off.", "The polarisation is averaged over about 0.1 eV, and is negative since it favours the minority spin.", "The magnetic order is undecided, since the lowest states are too close to rank with confidence. One of them has opposed spins and no net moment, and the values are for another. The pairs that F bridges at over 140° are Ag–F–Ir at 4.13 Å (143°); and Ag–F–Ag at 4.42 Å (164°).", "This is the lowest state found from 20 collinear starts. The list's distances and energies, per Ag or Ir atom, are from rougher runs with fewer k-points, on the structure relaxed from parallel spins. With the full k-points, and relaxed only where that promised a gain, the best other state lies 3.8 meV per Ag or Ir atom higher. The list leaves out further states, from +13.8 up.", "It is a half-metal, with its gap in the majority spin.", "Spin–orbit coupling takes the ground state's density of states at the Fermi level from 0.44 to 0.54 per eV per atom."]}}